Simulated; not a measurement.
{"step": "Al(CH3)Cl2* → AlCl2* + CH3*", "face": "η₂-CuAl(001)", "about": "Part of a network of reactions for the thermal atomic layer deposition of CuAl on itself. The slab was cut from the crystal at rev-vdW-DF2's lattice (a = 12.064, b = 4.085, c = 6.914 Å), and is 11.3 Å thick, with its lowest 70% of atoms held and Al and Cu outermost. That cell is monoclinic, with β = 124.9°. In rev-vdW-DF2 it had the lowest surface energy of 43 endings of 6 low-index faces that aren't polar, each in its smallest cell, at chemical potentials midway between those of the film's equilibria with its two neighbouring solids. In rev-vdW-DF2's tests of this slab with Cl, CO and an adatom, a finer k-mesh than the energies' moved an energy of adsorption by up to 0.02 eV (1.6%), a wider cell (where the site was the same) by 0.01 eV (1.1%), and more held layers by 0.05 eV (3.6%), where the percentages are of those energies' mean size. The film is taken to be this form of the crystal, though it may grow in another, or be amorphous.", "method": "Plane-wave PAW DFT in our DFT code. rev-vdW-DF2 made the structures and vibrations, from starts that learned potentials proposed, and r²SCAN+rVV10, optB88-vdW and RPBE are single points on those structures. optB88-vdW is close kin to rev-vdW-DF2, so their agreement shows little, and RPBE has no dispersion, so it binds large fragments too weakly. A star marks what is adsorbed. Each fragment is alone in its cell on a clean face, where a film that grows is crowded and rough. Energies are electronic, with no zero-point energy unless they say so. The slab is Al60Cu55, with its lowest 80 atoms held, in a cell of 1.23 nm² by 27.5 Å, with a dipole correction. Its k-mesh is 2×2 shifted for structures and 3×3 shifted for energies, which are extrapolated from a Gaussian smearing of 0.2 eV. Each energy had a search for lower electronic states. rev-vdW-DF2's also tested for a magnet, and the other methods have spin only where it found one. Wavenumbers are with the slab held still, so by the reduced mass the stretch of a bond to one of its atoms is too low, by up to about half where that atom is much the lighter. Reactants and products are each at their lowest found, and apart, from runs that aren't among those timed here. Free molecules and solids were relaxed in rev-vdW-DF2 too, in cells and meshes of their own, and each method has one cutoff for them and the slab. Atoms count as bonded within 1.22 times the sum of their covalent radii plus 0.1 Å, and hollows of different stacking aren't told apart.", "search": "The learned potential PET-MAD began 18 scans and 40 guesses with the bonds half made, and refined the lowest, which it also tried at 24 other places. Another learned potential climbed from 32 copies of the lowest tops. DFT tried 3 of the lowest paths, and a lower one may exist. Moves between sites and conformers are taken to be faster than the step. One calculator jumped between all these structures, which is the likely cause of any warning on its trajectory's energy.", "known_errors": ["Against 15 barriers of small molecules on Ru, Rh, Ir and NiAl, derived from measurements (three are those of functionals that match molecular beams, one of them RPBE), the mean absolute error was 0.41 eV (46% of the mean size) in rev-vdW-DF2, 0.50 (55%) in r²SCAN+rVV10, 0.35 (39%) in optB88-vdW and 0.16 (18%) in RPBE. On average rev-vdW-DF2 put the 7 from the gas 0.56 eV (77%) too low, the 5 splittings on the surface 0.29 eV (31%) too low and the 3 recombinations 0.28 eV (22%) too high. In rev-vdW-DF2, 29 differences between them of over 0.2 eV (0.87 on average) were 58% off, and 86% had the right sign. So rev-vdW-DF2 missed our pass mark (0.2 eV and 25%, with differences under 50% off and 85% right in sign). RPBE met it. Trends between faces are barely tested. No measured case had a halogen, a precursor or a large ligand, or was on Mo or a silicide.", "In all 26 whole reactions that were checked against tabulated enthalpies (of metal halides, carbonyls and RuO₄), all four methods put the way from the gaseous precursor to the film too far uphill, by a mean 1.6 to 1.9 eV a molecule (47% to 57% of the mean size). Their spread doesn't show this error, and how it's shared among the steps is unknown.", "A random 162 steps were searched again on PET-MAD alone, about three times as hard and from another seed. In rev-vdW-DF2 its top was over 0.1 eV lower (about 14% of a typical barrier) in 24, and that much higher in 11. Only 10 of the lower ones were converged saddles that lead to the products, and those were at most 0.5 eV lower.", "As a test of the program alone, VASP made r²SCAN+rVV10 single points on the same structures for 1099 steps of smaller fragments without spin. Its barriers differed from our DFT code's by a mean 0.004 eV (0.6% of their mean size), and by at most 0.03."], "outcome": "The top is a saddle that was converged on DFT's forces, with a negative curvature along its mode. DFT relaxations from its two sides gave the structures before and after it. Those could stop at 0.05 eV/Å, so either may be a shelf and no true minimum.", "top_above_the_reactants_eV": {"rev-vdW-DF2": 0.66, "r²SCAN+rVV10": 0.74, "optB88-vdW": 0.65, "RPBE": 0.69, "range": "0.09 eV, 13% of their mean size (0.09 eV without RPBE)"}, "top_above_the_free_molecule_eV": {"rev-vdW-DF2": -1.4, "r²SCAN+rVV10": -1.49, "optB88-vdW": -1.47, "RPBE": -0.56, "range": "0.93 eV, 76% of their mean size (0.09 eV without RPBE)", "signs": "agree"}, "reaction_energy_eV": {"rev-vdW-DF2": 0.29, "r²SCAN+rVV10": 0.41, "optB88-vdW": 0.28, "RPBE": 0.43, "range": "0.15 eV, 43% of their mean size (0.13 eV without RPBE)", "signs": "agree"}, "rates": {"about": "By transition-state theory, at kT/h over the highest in free energy of the top and the two sides, with no tunnelling, diffusion or count of equivalent paths. Where two fragments meet, a constant is per site, and is to be multiplied by both coverages. The adsorbate's atoms vibrate harmonically on a rigid slab, with imaginary modes and those under 50 cm⁻¹ raised to that, which understates the entropy of what is loosely bound.", "°C": [200, 300, 400], "forward": {"rev-vdW-DF2_zero_point_change_to_the_top_eV": -0.02, "rev-vdW-DF2_prefactor_over_the_top_at_300_°C_per_s": "3.7e+12", "log10_rate_constant_per_s": {"rev-vdW-DF2": [5.8, 7.0, 7.8], "r²SCAN+rVV10": [5.0, 6.3, 7.3], "optB88-vdW": [5.9, 7.1, 7.9], "RPBE": [5.4, 6.7, 7.6], "range": [0.9, 0.8, 0.6], "range_without_RPBE": [0.9, 0.8, 0.6]}}, "backward": {"rev-vdW-DF2_zero_point_change_to_the_top_eV": -0.01, "rev-vdW-DF2_prefactor_over_the_top_at_300_°C_per_s": "3.6e+12", "log10_rate_constant_per_s": {"rev-vdW-DF2": [8.7, 9.4, 9.9], "r²SCAN+rVV10": [9.1, 9.7, 10.2], "optB88-vdW": [8.7, 9.4, 9.9], "RPBE": [9.8, 10.3, 10.6], "range": [1.1, 0.9, 0.7], "range_without_RPBE": [0.4, 0.3, 0.3]}}, "from_the_gas": {"about": "Of an ideal gas that is trapped at every collision, and then either leaves or takes this step, on 15 sites a nm².", "collisions_per_site_and_s_at_10_Pa": [7600.0, 6900.0, 6400.0], "log10_chance_per_collision": {"rev-vdW-DF2": [0.0, 0.0, 0.0], "r²SCAN+rVV10": [0.0, 0.0, 0.0], "optB88-vdW": [0.0, 0.0, 0.0], "RPBE": [-0.1, -0.4, -0.8], "range": [0.1, 0.4, 0.8], "range_without_RPBE": [0.0, 0.0, 0.0]}}}, "in_rev-vdW-DF2": {"apart": {"Al(CH3)Cl2*": "Al to 2 Al and 1 Cu; Cl to 1 Al (×2)", "AlCl2*": "Al to 3 Al and 2 Cu; Cl to 1 Al (×2)", "CH3*": "C to 1 Al"}, "along_the_path": {"before": {"eV_against_the_top_on_the_structures_mesh": -0.08, "parting_Al1–C2_Å": 2.1, "bonded": "Al to 2 Al and 1 Cu; C to 1 Al; Cl to 1 Al"}, "top": {"eV_against_the_top_on_the_structures_mesh": 0.0, "parting_Al1–C2_Å": 2.77, "bonded": "Al to 2 Al and 1 Cu; C to 1 Al; Cl to 1 Al"}, "after": {"eV_against_the_top_on_the_structures_mesh": -0.02, "parting_Al1–C2_Å": 3.4, "bonded": "Al to 1 Al and 1 Cu; C to 1 Al; Cl to 1 Al"}}, "at_the_top": {"bonds_to_the_slab_Å": {"Al1–Cu(s)": [2.3], "Al1–Al(s)": [2.95, 2.99], "C2–Al(s)": [2.03], "Cl7–Al(s)": [2.47]}, "own_bonds_Å": {"C2–H3": 1.11, "C2–H4": 1.11, "C2–H5": 1.1, "Al1–Cl6": 2.12, "Al1–Cl7": 2.29}, "bader_charge_e": -0.54, "bader_charges_e": {"Al1": 1.88, "C2": -0.75, "H3": -0.02, "H4": 0.01, "H5": 0.0, "Cl6": -0.81, "Cl7": -0.87}, "work_function_eV": {"clean": 4.09, "with_it": 4.58}, "d_band_centre_of_the_bonded_atoms_when_clean_eV": -3.45, "largest_move_of_a_slab_atom_Å": 0.33, "wavenumbers_cm-1": "58i 47 49 78 105 123 152 157 179 201 342 438 524 551 628 1178 1374 1400 2888 2936 2992", "structure_Å": "Al1 0.00 0.00 2.18; C2 -0.34 2.75 2.26; H3 -0.91 2.19 3.03; H4 -0.78 3.76 2.30; H5 0.70 2.83 2.60; Cl6 1.00 -0.10 4.04; Cl7 -2.16 -0.72 2.48; Al(s) -2.07 -0.29 0.04; Cu(s) 0.42 -0.10 -0.08; Al(s) -0.58 2.22 0.32"}}, "notes": ["No barrier was sought between the gas and its adsorbed state."], "run_times": ["a search for a fragment's poses with the learned potential PET-MAD (122 atoms): 517 s on 16 vCPUs (AMD EPYC).", "a search for a step's saddles with the learned potential PET-MAD (122 atoms): 2,667 s on 16 vCPUs (Intel Xeon).", "rev-vdW-DF2 search for a saddle and its ends in our DFT code, with the learned potential PET-MAD choosing the steps (122 atoms): 827 s on 16 vCPUs (AMD EPYC).", "rev-vdW-DF2 relaxation of a slab in our DFT code (115 atoms): 109 s on 16 vCPUs (Intel Xeon).", "rev-vdW-DF2 single point on a slab in our DFT code, with a search for lower electronic states, 3 runs (115 to 122 atoms): 61 to 696 s each on 16 vCPUs (AMD EPYC, Intel Xeon).", "r²SCAN+rVV10 single point on a slab in our DFT code, with a search for lower electronic states, 2 runs (115 to 122 atoms): 171 to 386 s each on 16 vCPUs (AMD EPYC).", "optB88-vdW single point on a slab in our DFT code, with a search for lower electronic states, 2 runs (115 to 122 atoms): 67 to 266 s each on 16 vCPUs (AMD EPYC, Intel Xeon).", "RPBE single point on a slab in our DFT code, with a search for lower electronic states, 2 runs (115 to 122 atoms): 43 to 167 s each on 16 vCPUs (AMD EPYC, Intel Xeon).", "searches for saddles and their ends with a learned potential, and not DFT (122 atoms): 19 s on one shared H100.", "rev-vdW-DF2 force constants of an adsorbate by finite differences in our DFT code, 2 runs (122 atoms): 760 to 851 s each on 16 vCPUs (Intel Xeon)."]}